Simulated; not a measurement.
{"formula": "WF5", "space_group": "C2/c", "property": "magnetic ordering temperature, exchange couplings and magnons", "method": {"name": "r²SCAN+U+rVV10 (U = 3 eV on W) fit to collinear orders' energies, with a classical Monte Carlo", "program": "The DFT code and UppASD 6.0.2", "known_error": "On oxides and fluorides with a U it was mostly too low, and came within a quarter of the measured ordering temperature for 7 of 9 in our first test but only 1 of 11 in a second, where it gave 0.1 to 2 times the measured one, and it was far too high for a ferromagnetic iodide."}, "notes": ["These values belong to the calculated collinear order, which may well not be the real one, and another order would have others.", "The couplings are from the energies of collinear orders, with the relaxed crystal held. 19 runs were made, in cells of up to 48 atoms. The k-meshes have 16 to 36 points.", "The Curie–Weiss temperature is much rougher than an ordering temperature, and can have the wrong sign where couplings compete.", "A coupling's neighbours are the number of such pairs that an atom of its first site has, on average.", "With the same couplings, quantum spins S would have mean-field and Curie–Weiss temperatures (S + 1)/S times as large as these classical ones.", "With a U the couplings and magnons may still be too strong. Classical spins order too low, which can hide that in the temperature.", "The values leave out spin–orbit coupling.", "The remaining notes are on the crystal's structure and ground state.", "The magnetic orders were compared without spin–orbit coupling, which is strong on W, and can change which is lowest.", "r²SCAN+U+rVV10 can choose the wrong magnetic order, or give one to a crystal that really has none.", "A U can give moments to a compound with one d electron that really has none, as it does the metal SrVO₃, and VO₂, whose ions really pair."], "caution": "The crystal's structure or ground state is in some doubt; see the notes after the results.", "structure": {"cell": {"a": 5.239, "b": 9.047, "c": 7.238, "beta": 107.24}, "sites": [["W", "4c", 0.25, 0.25, 0], ["F", "4e", 0, 0.6734, 0.25], ["F", "8f", 0.0372, 0.1548, 0.4503], ["F", "8f", 0.178, 0.4076, 0.1415]], "relaxed_in": "r²SCAN+U+rVV10 (U = 3 eV on W)", "starting_structure": "a calculated one from the Materials Project"}, "values": {"curie_temperature_K": 2.2, "mean_field_temperature_K": 9.6, "curie_weiss_temperature_K": 9.6, "model_keeps_the_order": true, "magnon_bandwidth_meV": 10, "spin_wave_stiffness_meV_Å2": 2.9, "exchange_stiffness_pJ_per_m": 0.01, "mean_spins_with_what_they_induce_μB": {"W": 1.0}, "chief_couplings": [{"pair": "W–W", "distance_Å": 3.79, "neighbours": 2, "J_meV": 1.27}, {"pair": "W–W", "distance_Å": 5.06, "neighbours": 2, "J_meV": 0.0}, {"pair": "W–W", "distance_Å": 5.23, "neighbours": 6, "J_meV": 0.02}, {"pair": "W–W", "distance_Å": 5.79, "neighbours": 4, "J_meV": -0.01}, {"pair": "W–W", "distance_Å": 7.24, "neighbours": 2, "J_meV": 0.0}, {"pair": "W–W", "distance_Å": 7.57, "neighbours": 2, "J_meV": -0.06}]}, "ground_state": {"method": "r²SCAN+U+rVV10", "program": "dft", "energy_above_hull_meV_per_atom": 66, "magnetic_order": "ferromagnetic", "kind_of_order_is_decided_in_this_method": false}, "notes_on_the_results": {"notes": ["They are fitted to E = −Σ J e·e over pairs of unit vectors, so a positive J favours parallel spins. There are 9 couplings, out to 7.6 Å, which take in those of longer bonds. Of the couplings, 1 is too small to tell from none, and taken as none. The fit misses the energies by 0.00 meV per spin, where those energies span 2.6 meV per spin.", "All of one atom's couplings add up to: W +2.48 meV.", "In the model this order is stable against every small turn, so no spiral, canting or other order lies lower.", "The magnons are from linear spin-wave theory without anisotropy. Their stiffness is the geometric mean of three principal values that run from 0.71 to 29 meV Å².", "The remaining notes are on the crystal's structure and ground state.", "The crystal's relaxation began in space group P2_1/c with 24 atoms in the primitive cell, and ended within 0.03 Å of the higher symmetry of space group C2/c.", "Another structure of this formula, one built by analogy with a form of MoF₅, in space group C2/m, lies 62 meV per atom below the crystal.", "The magnetic order is undecided, since the lowest states are too close to rank with confidence.", "The gap in r²SCAN+U+rVV10 may be too narrow, but a U on Mo or W can also open a gap in a crystal that is really a metal."]}, "run_times": {"this_property": ["r²SCAN+U+rVV10 single point, 19 runs (spin-polarised): from 12 s (24 atoms, 36 k-points) to 36 s (48 atoms, 20 k-points) on 16 vCPUs (AMD EPYC), summing to 6.9 min.", "UppASD, classical Heisenberg Monte Carlo temperature scan with the model's ground state and spin waves (4 spins and 36 couplings per cell, supercells of some thousands of spins): 36 s on 16 vCPUs (AMD EPYC).", "Together these used 2.0 vCPU-hours."]}}